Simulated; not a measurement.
{"formula": "La3Fe8B6", "space_group": "Fmmm", "property": "magnetic ground state among collinear orders", "method": {"name": "r²SCAN", "program": "dft", "known_error": "On metals of V to Ni other than oxides and halides in our tests, it told rightly whether a magnet has a net moment or is an antiferromagnet in 82 of 96, made strong magnets' net moments 14% too large on average, and gave moments to 13 of 22 that have no magnetic order. Its competing phases and elements may have used any of our builds. Put on one zero, their energies agreed within 0.13 meV per atom in nine of ten, but about one magnetic run in fifty ended in another state."}, "notes": ["The moments are spins alone, and a site's is that within a sphere whose radius is about 0.4 of its atom's shortest bond.", "A label such as La2 counts that element's sites, in the structure's order.", "r²SCAN puts the magnetic metals Cr, Fe and Co too low in energy beside many of their compounds, so one that has been made can seem unstable, most of all where that element is among its competing phases.", "Plain r²SCAN's moments in the antiferromagnetic metals that we tested were about right where the measured ones are large, but 1 to 2 μB too high where those are about 2 μB or less. Plain r²SCAN also gives moments, small or large, to many metals that have no magnetic order."], "caution": "Some of these results are doubtful; see the notes after them.", "structure": {"cell": {"a": 5.316, "b": 9.671, "c": 16.902}, "sites": [["La", "4a", 0, 0, 0], ["La", "8i", 0, 0, 0.1866], ["Fe", "8f", 0.25, 0.25, 0.25], ["Fe", "8i", 0, 0, 0.4146], ["Fe", "16j", 0.25, 0.25, 0.086], ["B", "8h", 0, 0.335, 0], ["B", "16m", 0, 0.1666, 0.3279]], "relaxed_in": "r²SCAN", "starting_structure": "a guess, made by putting other elements into another crystal's structure, and relaxing or resizing it with learned potentials"}, "values": {"magnetic_order": "antiferromagnetic", "kind_of_order_is_decided_in_this_method": true, "net_moment_μB_per_formula_unit": 0.0, "site_moments_μB": {"La2": [0.06, -0.06], "Fe1": [0.92, -0.92], "Fe2": [2.39, -2.39], "Fe3": [2.36, -2.36]}, "list_of_orders": [{"order": "the ground state's order (spins opposed in none of the Fe1–Fe1 pairs at 2.62 Å, none of the Fe2–Fe3 pairs at 2.75 Å, all of the Fe1–Fe3 pairs at 2.77 Å and all of the Fe2–Fe2 pairs at 2.93 Å)", "energy_meV_per_magnetic_atom": -47}, {"order": "spins opposed in none of the Fe1–Fe1 pairs at 2.62 Å, none of the Fe2–Fe3 pairs at 2.75 Å, half of the Fe1–Fe3 pairs at 2.77 Å and all of the Fe2–Fe2 pairs at 2.93 Å", "energy_meV_per_magnetic_atom": -32}, {"order": "spins opposed in all of the Fe1–Fe1 pairs at 2.62 Å, none of the Fe2–Fe3 pairs at 2.75 Å, half of the Fe1–Fe3 pairs at 2.77 Å and all of the Fe2–Fe2 pairs at 2.93 Å", "energy_meV_per_magnetic_atom": -28}, {"order": "spins opposed in none of the Fe1–Fe1 pairs at 2.62 Å, none of the Fe2–Fe3 pairs at 2.75 Å, all of the Fe1–Fe3 pairs at 2.77 Å and none of the Fe2–Fe2 pairs at 2.93 Å", "energy_meV_per_magnetic_atom": 0}]}, "ground_state": {"method": "r²SCAN", "program": "dft", "energy_above_hull_meV_per_atom": 121}, "notes_on_the_results": {"notes": ["By their coarse meshes of k-points, the list's energies can be several meV off.", "Spins are parallel out to 2.66 Å, and opposed in all of the Fe1–Fe3 pairs at 2.77 Å and in all of the Fe2–Fe2 pairs at 2.89 Å. The spins form alternating (001) layers, 2.9 Å apart.", "This is the lowest state found from 65 collinear starts. The list's distances and energies, per Fe, are from rougher runs with fewer k-points, on the structure relaxed from parallel spins. With the two compared states relaxed and with the full k-points, this state lies 54 meV per Fe below the state that parallel spins led to. Some spins of a parallel start turned over by themselves, so there is no relaxed parallel state to compare with. The list leaves out further states, from −10.7 up."]}}